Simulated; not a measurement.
{"formula": "Fr2MoF5", "space_group": "P4/mmm", "property": "altermagnetism and spin splitting", "method": {"name": "r²SCAN+U (U = 2.7 eV on Mo)", "program": "dft", "known_error": "Its classing of a given order agreed with a second analysis for all 137 antiferromagnets in our tests, so it is as sure as the calculated order and structure."}, "notes": ["The values leave out spin–orbit coupling.", "The remaining notes are on the crystal's structure and ground state.", "Nearly all the compounds of Fr from which the hull is built are copies of like elements' compounds, so a missing competing phase is likelier than usual.", "The gap in r²SCAN+U may be too narrow, but a U on Mo or W can also open a gap in a crystal that is really a metal.", "r²SCAN+U can choose the wrong magnetic order, or give one to a crystal that really has none."], "values": {"is_altermagnet": false, "largest_spin_moment_within_a_sphere_μB": 1.72}, "structure": {"cell": {"a": 6.821, "c": 4.194}, "sites": [["Fr", "2e", 0, 0.5, 0.5], ["Mo", "1a", 0, 0, 0], ["F", "1b", 0, 0, 0.5], ["F", "4j", 0.2126, 0.2126, 0]], "relaxed_in": "r²SCAN+U (U = 2.7 eV on Mo)", "starting_structure": "a guess, made by putting other elements into another crystal's structure, with its cell estimated from like compounds, by learned potentials and a fit to DFT's volumes"}, "ground_state": {"method": "r²SCAN+U", "program": "dft", "energy_above_hull_meV_per_atom": 0, "magnetic_order": "antiferromagnetic"}, "notes_on_the_results": {"notes": ["In the calculated order, spins are opposed in all of the Mo–Mo pairs at 4.19 Å. The real crystal's pattern can be another.", "It isn't an altermagnet, since a translation takes one spin's atoms to the other's, which makes the two spins' bands the same at every k-point. None of the orders that were searched is one."]}}